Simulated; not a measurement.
{"formula": "CaU2Si2O10(OH)2·5H2O", "space_group": "P2_1", "property": "orbital make-up of the electronic states", "method": {"name": "r²SCAN, with Löwdin's projections of the states", "program": "our DFT code", "known_error": "In our tests on 61 crystals, our DFT code and VASP agreed within 0.05 eV on a centre and 1 point on a share nine times in ten, but another choice of orbitals often changes a share by 10 to 60% of itself, and typically moves a centre by 0.1 eV, or by 0.3 for an early metal's d and 0.7 for a metal's p."}, "notes": ["Our DFT code projects the states on free atoms' orbitals, made orthogonal by Löwdin's method, and our own script averages over energy, so counts and shares are approximate.", "A shell's centre is the mean energy of the middle 80% of its filled states, over all its element's atoms, and its marks are the means around their 10% and 90% points. Its count includes its share of the bonds, so a formally empty shell has one too.", "What a shell has below the lowest energy that is counted, as in the 2s bands of N, O and F, is left out, so its count can be short.", "Energies are from the valence-band top, and states are counted down to −12 eV. A shell may have gaps between its marks, so its centre is a mean and needn't be a level. Weight in a distant band can pull a mark far out, and the centre too.", "In reality the 5f states of U are much changed by spin–orbit coupling and by correlation, which are left out, so their figures are only a rough guide.", "The shares of the highest filled and the lowest empty state are means over any states that are degenerate with them. Those within 0.3 eV can differ, since a flatter band nearby can outweigh that state.", "The rest of the states lies in shells that aren't named, such as most elements' outer s, or in no orbital, as between the atoms. Most metals' empty p shells aren't projected on, so their neighbours' counts and shares take in part of that weight.", "The empty d shell of Ca is projected on for the shares, and not for the counts.", "The d shells of Ca and U are wide enough to take in part of the neighbours' states, so their weight in the filled states can be too high.", "The remaining notes are on the crystal's structure and ground state.", "Where empty 5f levels set the gap, that in r²SCAN can be far narrower than a hybrid functional's, and we haven't tested it against measurement.", "With spin–orbit coupling a gap in r²SCAN is usually too narrow, so it needn't be nearer the real one than the gap without."], "caution": "The crystal's structure or ground state is in some doubt; see the notes after the results.", "structure": {"cell": {"a": 6.676, "b": 7.012, "c": 15.834, "beta": 97.88}, "sites": [["Ca", "2a", 0.2319, 0.0074, 0.2322], ["U", "2a", 0.3637, 0.899, 0.9937], ["U", "2a", 0.3655, 0.9654, 0.4952], ["H", "2a", 0.0322, 0.5325, 0.6279], ["H", "2a", 0.03, 0.3357, 0.3404], ["H", "2a", 0.1483, 0.3358, 0.8231], ["H", "2a", 0.0761, 0.3443, 0.1218], ["H", "2a", 0.1843, 0.5903, 0.7095], ["H", "2a", 0.1762, 0.1208, 0.71], ["H", "2a", 0.2148, 0.4376, 0.1973], ["H", "2a", 0.265, 0.606, 0.3062], ["H", "2a", 0.2835, 0.0696, 0.7999], ["H", "2a", 0.4197, 0.7469, 0.7932], ["H", "2a", 0.4332, 0.7665, 0.6959], ["H", "2a", 0.4585, 0.6587, 0.2652], ["Si", "2a", 0.1582, 0.3999, 0.9628], ["Si", "2a", 0.1578, 0.4639, 0.4674], ["O", "2a", 0.0276, 0.8963, 0.9826], ["O", "2a", 0.026, 0.9725, 0.477], ["O", "2a", 0.0407, 0.5818, 0.6869], ["O", "2a", 0.0672, 0.4063, 0.8603], ["O", "2a", 0.0769, 0.4595, 0.3639], ["O", "2a", 0.1516, 0.317, 0.1782], ["O", "2a", 0.264, 0.1734, 0.7583], ["O", "2a", 0.3107, 0.6635, 0.2561], ["O", "2a", 0.3147, 0.2218, 0.9806], ["O", "2a", 0.3124, 0.6436, 0.4819], ["O", "2a", 0.3146, 0.2901, 0.4957], ["O", "2a", 0.3147, 0.5746, 0.9901], ["O", "2a", 0.357, 0.8889, 0.8777], ["O", "2a", 0.357, 0.984, 0.3799], ["O", "2a", 0.375, 0.9161, 0.1091], ["O", "2a", 0.3807, 0.9441, 0.6103], ["O", "2a", 0.4424, 0.6741, 0.7426]], "relaxed_in": "r²SCAN", "starting_structure": "a measured one from the Crystallography Open Database"}, "values": {"filled_shells": {"U 6d": {"electrons_per_atom": 1.7, "centre_eV": -3.26, "lower_mark_eV": -4.9, "upper_mark_eV": -2.0}, "U 5f": {"electrons_per_atom": 2.5, "centre_eV": -1.79, "lower_mark_eV": -3.4, "upper_mark_eV": -0.5}, "H 1s": {"electrons_per_atom": 0.3, "centre_eV": -6.77, "lower_mark_eV": -7.5, "upper_mark_eV": -4.0}, "Si 3p": {"electrons_per_atom": 0.9, "centre_eV": -4.01, "lower_mark_eV": -6.3, "upper_mark_eV": -1.9}, "O 2p": {"electrons_per_atom": 4.9, "centre_eV": -2.79, "lower_mark_eV": -6.4, "upper_mark_eV": -0.9}}, "shares_within_0.3_eV_of_the_valence_band_top_percent": {"O 2p": 78, "U 5f": 14, "the rest": 7}, "shares_within_0.3_eV_of_the_conduction_band_bottom_percent": {"U 5f": 97, "O 2p": 2, "the rest": 1}, "shares_of_the_highest_filled_state_percent": {"O 2p": 95, "the rest": 4}, "shares_of_the_lowest_empty_state_percent": {"U 5f": 99, "O 2p": 1}}, "ground_state": {"method": "r²SCAN", "program": "our DFT code", "energy_above_hull_meV_per_atom": 0, "magnetic_order": "none"}, "notes_on_the_results": {"notes": ["The remaining notes are on the crystal's structure and ground state.", "The ground state's band edges weren't searched for again with spin–orbit coupling, so its gap with that may be too wide."]}, "run_times": {"this_property": ["Our DFT code, r²SCAN single point with density of states, 2 runs (68 atoms, 48 k-points, 288-point k-mesh for the density of states): 4.8 to 7.6 min each on 16 vCPUs (AMD EPYC).", "Of these, the runs added for the analysis of the shells (methods run: r²SCAN) used 2.0 vCPU-hours.", "Of these, the runs added for the analysis of the band edges (methods run: r²SCAN) used 77 vCPU-minutes.", "A calculation may also rest on runs that weren't added for it."]}}